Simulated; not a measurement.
{"formula": "Mg2NiAu8", "space_group": "Immm", "property": "optical response and colour of a metal", "method": {"name": "r²SCAN", "program": "dft", "known_error": "In our tests on 21 metals, its reflectance near 633 nm missed the measured one by 4 percentage points in the median, but by 19 to 28 in copper, TiN and AuAl₂, and in an earlier test by 38 in VN."}, "notes": ["The spectrum is that of independent particles, without local fields or spin–orbit coupling. The free electrons' damping isn't calculated, but taken as 0.1 eV. The transitions between bands are smeared by 0.1 eV, and their lifetimes, which would smooth peaks and dips, are left out.", "A reflectance is a flat surface's at normal incidence, and the colour is that of its mirror reflection in daylight. They and ε are means over polarisations. The film is free-standing and has that mean ε, and the sunlight is AM1.5G. The sphere is far smaller than the wavelength, and a value for a range is a mean over photon energy.", "r²SCAN puts the filled d bands of Au too high, so any transitions from them begin too low, in a true metal by some tenths of an eV.", "The lowest plasmon is taken as the first energy at which ε₁ rises through zero with an ε₂ under 2, or under 5 if that zero is sharp."], "structure": {"cell": {"a": 4.499, "b": 6.282, "c": 13.434}, "sites": [["Mg", "4i", 0, 0, 0.3074], ["Ni", "2a", 0, 0, 0], ["Au", "4h", 0, 0.2434, 0.5], ["Au", "4j", 0.5, 0, 0.1785], ["Au", "8l", 0, 0.2765, 0.1352]], "relaxed_in": "r²SCAN", "starting_structure": "a calculated one from the Alexandria database"}, "values": {"unscreened_plasma_energy_of_free_electrons_eV": 4.91, "least_unscreened_plasma_energy_over_polarisations_eV": 4.54, "polarisation_of_plasmon_and_onset": "along a", "lowest_plasmon_eV": null, "interband_onset_eV": null, "reflectance_percent": {"450 nm": 61, "550 nm": 71, "633 nm": 73, "650 nm": 73}, "permittivity_at_633_nm": {"ε1": -16, "ε2": 19}, "interband_ε2": {"0.5 eV": 106, "0.75 eV": 60, "1 eV": 46, "1.25 eV": 35, "1.5 eV": 30, "2 eV": 18, "3 eV": 8.2, "5 eV": 4.7}, "plasmonic_quality_−ε1/ε2_at_633_nm": 0.87, "colour_CIELAB": {"L*": 87, "a*": -2, "b*": 8, "C*": 8}, "sunlight_absorbed_by_an_opaque_piece_percent": 29, "daylight_through_a_10_nm_film_percent": 26, "width_of_hyperbolic_range_eV": 0.0, "absorption_of_a_small_sphere_in_water_um2_per_um3": {"400 to 700 nm": 20, "700 to 1350 nm": 3.5}, "mean_interband_ε2_from_800_to_2500_nm": 50}, "ground_state": {"method": "r²SCAN", "program": "dft", "energy_above_hull_meV_per_atom": 78, "magnetic_order": "none"}, "notes_on_the_results": {"notes": ["The free electrons' plasma energy is 4.91 eV (5.5 along a, 4.5 along b and 4.7 along c). The plasmon is given for light polarised along a, where the crystal conducts best. That polarisation's ε₁ first rises through zero at 6.21 eV, but with an ε₂ of 3.8 that is too damped to count as a plasmon. With such a loss a zero counts only if its width is under a fifth of its energy, and this one's width is more than that energy. That polarisation has no plasmon up to 23 eV.", "For light polarised along a, the ε₂ of the transitions between bands is already over 1 at 0.3 eV, the lowest energy that is looked at, so no onset is given.", "At 633 nm, depending on the polarisation, it reflects 76% along a, 72% along b and 70% along c, a contrast of 7 points by the unrounded values.", "The absorption of a small sphere of it in water has no strong, clear peak between 0.5 and 5 eV, but rises to 94 μm² per μm³ by 5 eV. The sphere's plasmon needs ε₁ near −3.5 and a small ε₂.", "From 6.92 eV to 7.21 eV, ε₁ is negative for one polarisation and positive for another, and that is the widest of several such stretches. But to count as hyperbolic it has to be larger in size than ε₂ in both, and no such range is 0.05 eV wide. Within that stretch it comes nearest at 7.15 eV, where ε is 0.03 + 3.2i along a, 0.08 + 3.2i along b and −0.07 + 2.8i along c."]}, "run_times": {"this_property": ["r²SCAN single point with independent-particle optics (11 atoms, 320 k-points, 160-point k-mesh for the optics, 159 bands, k·p interpolation between the k-points): 3.8 min on 4 vCPUs (Intel Xeon)."]}}